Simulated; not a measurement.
{"reaction": "BCl2(dmp) → BCl2 + dmp", "what": "Loss of dmp from dichloro(3-dimethylaminopropyl)borane as a radical, in the gas", "ligands": {"dmp": "3-dimethylaminopropyl"}, "about": "Each species is calculated as one uncharged molecule in vacuum, in its lowest form found, whatever its form in a real solid, liquid or vapour. Molecules are chosen to fill series, and some have never been made.", "series": ["Loss of dmp from MCl2(dmp) as a radical, in the gas", "Loss of X from BCl2X as a radical, in the gas"], "method": {"program": "The DFT code, in Gaussian basis sets, with all electrons and scalar relativity (X2C).", "structures": "Shapes, conformers and spins were searched with the learned potential OrbMol-v2. The lowest few of each spin were then relaxed in PBE0-D3(BJ), which also gave the harmonic vibrations. That used x2c-TZVPPall on C and H, and the energies' basis on other atoms.", "energies": "Single points on those structures, each with a search for lower electronic states, in x2c-TZVPPall (quadruple zeta from K on) with added diffuse functions, and with no counterpoise correction. Open shells are unrestricted, and so is a singlet where that lowers it. Each species has the spin that is lowest in ωB97M-V, which is the main method. ωB97M(2) is a double hybrid.", "CCSD(T)": "On restricted Hartree–Fock orbitals, in x2c-TZVPPall, plus MP2's change on going to x2c-QZVPPall with added diffuse functions. Hf to Hg instead have cc-pwCVTZ-PP and cc-pwCVQZ-PP, with core potentials. The valence is correlated, with any shells just under it, and the rest is frozen. It isn't extrapolated to a complete basis.", "thermal_terms": "An ideal gas at 1 bar, of rigid rotors with PBE0-D3(BJ)'s unscaled harmonic vibrations. The entropy of modes under about 100 cm⁻¹ is damped by Grimme's formula. Only one conformer counts, so entropies and free energies of floppy molecules are rough. All the methods share these terms, and the spin–orbit shift.", "charges_and_bond_orders": "Intrinsic charges and spin populations come from the DFT code's own form of intrinsic atomic orbitals, and bond orders are Wiberg–Mayer indices in similar orbitals.", "spin_orbit_coupling": "Only degenerate radicals' first-order lowering is counted, from their PBE0 orbitals, or for a free atom from the DFT code's built-in PBE atom."}, "check_against_measurements": "This reaction counts as unchecked, as the check had too few cases like it. On 36 measured main-group bond enthalpies (nearly all to H, halogens or alkyls, and none of them to Ga or In), ωB97M-V is off by a mean of 10 kJ/mol (3.1%), and passes the marks that were set beforehand.", "check_of_the_search": "Of 139 random reactions that were searched again, with 2.5 times the effort and other random starts, 0 of 263 species and 2 of 32 saddles came out over 4 kJ/mol lower. The largest fall in a barrier was 41 kJ/mol (13%). The reaction enthalpies moved by a mean of 0.1 kJ/mol (0.04%). That leaves out 1 whose repeat hadn't ended.", "products_less_reactants": {"enthalpy_at_298_K_kJ_per_mol": {"ωB97M-V": 539.6, "PBE0-D3(BJ)": 513.8, "r²SCAN-D4": 484.1, "ωB97M(2)": 542.8, "CCSD(T)": 534.1}, "agreement": "The 5 values agree on its sign. They span 59 kJ/mol, or 11% of ωB97M-V's.", "its_parts_kJ_per_mol": {"ωB97M-V electronic energy": 562.2, "spin–orbit shift": 0.0, "PBE0-D3(BJ) zero-point energy": -29.5, "heating to 298 K": 6.9}, "PBE0-D3(BJ)_entropy_at_298_K_J_per_mol_K": 232, "ωB97M-V_Gibbs_energy_at_1_bar_kJ_per_mol": {"298 K": 470, "500 K": 423, "700 K": 377}, "D3(BJ)_dispersion's_part_of_PBE0's_value_kJ_per_mol": 24.4}, "the_broken_bond_in_PBE0-D3(BJ)": {"ligand": "dmp", "binds": "by 2 of its 2 possible donor atoms", "distances_Å": {"B–C": 1.603, "B–N": 1.652}, "sum_of_those_bonds'_orders": 1.64, "ligand's_intrinsic_charge_e": 0.32, "ligand's_Bader_charge_e": -0.54, "electronic_energy_to_part_the_unrelaxed_fragments_kJ_per_mol": 656, "their_relaxation_afterwards_kJ_per_mol": {"the rest": -44, "the ligand": -75}}, "ceilings_on_the_rate": {"method": "A rough ceiling, as no path was searched: the equilibrium constant, times the rate at which the two products would rejoin if every collision of hard spheres 5 Å across did so, and at most kT/h. A barrier to rejoining, a change of spin or the need to line up makes the real rate lower, perhaps by powers of ten. It's the forward rate alone, in the high-pressure limit, so a small molecule at a reactor's pressure can be far slower, and a surface far faster. The rates aren't checked against measurements, and an error of 10 kJ/mol changes one 8-fold at 300 °C. The methods share their entropies, whose error can be tenfold too, and isn't in the spread.", "200 °C": {"log10_of_the_rate_per_s": {"ωB97M-V": -37.7, "PBE0-D3(BJ)": -34.8, "r²SCAN-D4": -31.5, "ωB97M(2)": -38.0, "CCSD(T)": -37.1}, "spread_across_methods_in_powers_of_ten": 6.5, "in_ωB97M-V": {"set_by": "the products' parting", "ΔH_kJ_per_mol": 540, "log10_of_the_prefactor_of_exp(−ΔH/RT)_per_s": 22.0}}, "300 °C": {"log10_of_the_rate_per_s": {"ωB97M-V": -27.3, "PBE0-D3(BJ)": -25.0, "r²SCAN-D4": -22.3, "ωB97M(2)": -27.6, "CCSD(T)": -26.8}, "spread_across_methods_in_powers_of_ten": 5.3, "in_ωB97M-V": {"set_by": "the products' parting", "ΔH_kJ_per_mol": 540, "log10_of_the_prefactor_of_exp(−ΔH/RT)_per_s": 21.9}}, "400 °C": {"log10_of_the_rate_per_s": {"ωB97M-V": -20.0, "PBE0-D3(BJ)": -18.0, "r²SCAN-D4": -15.7, "ωB97M(2)": -20.3, "CCSD(T)": -19.6}, "spread_across_methods_in_powers_of_ten": 4.6, "in_ωB97M-V": {"set_by": "the products' parting", "ΔH_kJ_per_mol": 539, "log10_of_the_prefactor_of_exp(−ΔH/RT)_per_s": 21.8}}}, "species": [{"species": "BCl2(dmp)", "name": "dichloro(3-dimethylaminopropyl)borane", "formula": "C5H12BCl2N", "spin": "singlet", "starts_relaxed": {"by the learned potential": 24, "by DFT, until clearly higher": 1}, "in_PBE0-D3(BJ)": {"bonds_to_the_centre": [{"ligand": "Cl", "count": 1, "distances_Å": {"B–Cl": 1.839}, "bond_order": 0.97, "relaxed_force_constant_N_per_m": 232, "ligand's_intrinsic_charge_e": -0.23}, {"ligand": "Cl", "count": 1, "distances_Å": {"B–Cl": 1.861}, "bond_order": 0.93, "relaxed_force_constant_N_per_m": 204, "ligand's_intrinsic_charge_e": -0.25}, {"ligand": "dmp", "count": 1, "binds": "by 2 of its 2 possible donor atoms", "distances_Å": {"B–C": 1.603, "B–N": 1.652}, "sum_of_those_bonds'_orders": 1.64, "ligand's_intrinsic_charge_e": 0.32}], "angles_degrees": {"C–B–Cl": [112, 118], "C–B–N": [100], "Cl–B–Cl": [110], "Cl–B–N": [107, 109]}, "centre's_charge_e": {"intrinsic": 0.15, "Bader": 1.99}, "dipole_moment_D": 6.01, "highest_filled_level_eV": -7.58, "orbital_gap_eV": 7.13, "zero_point_energy_kJ_per_mol": 468.0, "entropy_at_298_K_J_per_mol_K": 407, "strongest_harmonic_infrared_bands_[cm⁻¹,km/mol]": [[654, 61], [760, 46], [808, 109], [1510, 45], [3080, 82]], "atoms_Å": "B 0.000 0.000 0.000; Cl -1.330 -0.411 -1.201; Cl 0.526 1.774 -0.199; C -0.246 -0.374 1.539; C 1.136 -0.787 2.088; C 2.122 -0.725 0.921; N 1.326 -0.931 -0.320; C 2.079 -0.559 -1.527; C 0.942 -2.353 -0.428; H -0.660 0.474 2.082; H -0.964 -1.190 1.642; H 1.112 -1.792 2.514; H 1.482 -0.125 2.881; H 2.564 0.267 0.841; H 2.922 -1.467 0.966; H 1.416 -0.644 -2.387; H 2.932 -1.228 -1.647; H 2.413 0.470 -1.437; H 0.343 -2.640 0.432; H 1.846 -2.963 -0.469; H 0.350 -2.493 -1.328"}}, {"species": "BCl2", "name": "boron dichloride", "formula": "BCl2", "spin": "doublet", "⟨S²⟩_in_ωB97M-V": 0.752, "starts_relaxed": {"by the learned potential": 8, "by DFT, until clearly higher": 3}, "in_PBE0-D3(BJ)": {"bonds_to_the_centre": [{"ligand": "Cl", "count": 2, "distances_Å": {"B–Cl": 1.719}, "bond_order": 1.35, "relaxed_force_constant_N_per_m": 373, "ligand's_intrinsic_charge_e": -0.01}], "angles_degrees": {"Cl–B–Cl": [125]}, "centre's_charge_e": {"intrinsic": 0.02, "Bader": 1.42}, "centre's_intrinsic_spin_population": 0.88, "dipole_moment_D": 0.28, "highest_filled_level_eV": -6.45, "orbital_gap_eV": 4.4, "zero_point_energy_kJ_per_mol": 11.9, "entropy_at_298_K_J_per_mol_K": 270, "strongest_harmonic_infrared_bands_[cm⁻¹,km/mol]": [[282, 1], [703, 19], [1008, 388]], "atoms_Å": "B 0.000 0.000 0.000; Cl -1.614 -0.338 0.486; Cl 0.955 -0.980 -1.041"}}, {"species": "dmp", "name": "3-dimethylaminopropyl radical", "formula": "C5H12N", "smiles": "[CH2]CCN(C)C", "spin": "doublet", "⟨S²⟩_in_ωB97M-V": 0.753}], "run_times": ["search over shapes, conformers and spins, with the learned potential OrbMol-v2, 3 runs (3 to 21 atoms): 9 to 55 s each on 4 vCPUs (AMD EPYC, Intel Xeon).", "PBE0-D3(BJ) relaxations and vibrations, in the DFT code, 2 runs (18 to 21 atoms): 72 to 204 s each on 8 vCPUs (AMD EPYC).", "single points in four functionals, with PBE0's charges and bond orders, in the DFT code, 2 runs (18 to 21 atoms): 45 to 118 s each on 8 vCPUs (AMD EPYC).", "PBE0-D3(BJ) relaxations and vibrations, in the DFT code (3 atoms): 58 s on 4 vCPUs (Intel Xeon).", "single points in four functionals, with PBE0's charges and bond orders, in the DFT code (3 atoms): 13 s on 4 vCPUs (AMD EPYC).", "CCSD(T) in a triple-zeta basis, and MP2 in a quadruple-zeta one, in the DFT code (21 atoms): 403 s on 32 vCPUs (Intel Xeon).", "CCSD(T) in a triple-zeta basis, and MP2 in a quadruple-zeta one, in the DFT code (3 atoms): 8 s on 4 vCPUs (AMD EPYC).", "CCSD(T) in a triple-zeta basis, and MP2 in a quadruple-zeta one, in the DFT code (18 atoms): 506 s on 16 vCPUs (AMD EPYC).", "PBE0-D3(BJ) single points of the two unrelaxed fragments, in the DFT code (18 atoms): 8 s on 4 vCPUs (AMD EPYC)."]}